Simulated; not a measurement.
{"formula": "Nb", "space_group": "Im-3m", "property": "surface energy and work function", "of": {"face": "(1 0 0)", "termination": "Nb, with Nb at 1.65 Å beneath it as cut"}, "method": {"name": "r²SCAN on a slab", "program": "dft", "known_error": "In our r²SCAN tests, work functions were 0.2 eV too low on average and up to 0.7 (37 faces of 16 crystals), and five elements' mean surface energies within 21% of measurement; compounds' are untested."}, "notes": ["The surface stress is rough: in our test on one face of a metal, it went from 0.8 to 1.9 N/m with the mesh and the thickness.", "The cut breaks 55.0 Nb–Nb (2.86 to 3.30 Å) bonds per nm², for the two new faces together.", "The slab is bare and stoichiometric. A learned potential (PET-OMat) chose its cut and starting positions, from which r²SCAN relaxed it. A reconstruction may have been missed, and no other thickness was tried."], "values": {"surface_energy_J_per_m2": 2.43, "work_function_eV": 3.53, "tensile_surface_stress_averaged_over_directions_N_per_m": 0.9, "outer_atoms_move_out_from_slab_middle_A": {"Nb": -0.18}}, "measured": ["The measured work function is 4.3 ± 0.15 eV, at room temperature, by photoelectric yield, on a polycrystalline film (Eastman, Physical Review B, 1970).", "The measured work function is 3.97 eV, on the (100) face, on a single crystal (quoted by Tran et al., arXiv:1902.07811, 2019).", "The measured work function is 4.96 eV, on the (110) face, at 5 K, by Kelvin probe force spectroscopy, on a clean surface (Alamdary et al., Advanced Materials, 2026).", "Another published value of the work function is 4.63 eV, on the (110) face, on a single crystal (quoted by Tran et al., arXiv:1902.07811, 2019).", "The measured work function is 4.08 eV, on the (111) face, on a single crystal (quoted by Tran et al., arXiv:1902.07811, 2019).", "The measured work function is 4.18 eV, on the (310) face, on a single crystal (quoted by Tran et al., arXiv:1902.07811, 2019).", "The measured work function is 4.29 eV, on the (311) face, on a single crystal (quoted by Tran et al., arXiv:1902.07811, 2019).", "A measured value depends on the face, and on how clean and flat the surface was.", "Measured on Nb (Im-3m): mean surface energy 2.1 J/m² (high temperature, printed temperature unit doubtful).", "Measured: work function 3.95 eV (bcc, single crystal, (100) face, thermionic emission).", "Measured: work function 4.02 eV (single crystal, (100) face).", "Measured: work function 4 eV (bcc, single crystal, (100) face)."], "structure": {"cell": {"a": 3.302}, "sites": [["Nb", "2a", 0, 0, 0]], "relaxed_in": "r²SCAN", "starting_structure": "a measured one from the Crystallography Open Database", "slab": {"atoms": 9, "thickness_A": 14.9, "surface_cell": {"a": 3.3, "b": 3.3, "gamma": 90.0}}}, "ground_state": {"method": "r²SCAN", "program": "dft", "energy_above_hull_meV_per_atom": 0, "magnetic_order": "none"}, "run_times": {"this_property": ["The learned potential PET-OMat, screening and relaxations of candidate slabs, 3 runs (at most 112 atoms): from 21 s (1 face) to 24 s (7 faces) on 16 vCPUs, summing to 67 s.", "r²SCAN relaxation in a fixed cell, 3 runs (cell with vacuum): from 21 s (7 atoms, 169 k-points, 3 steps) to 2.6 min (24 atoms, 52 k-points, 4 steps) on 16 vCPUs (AMD EPYC), summing to 4.3 min.", "r²SCAN relaxation in a fixed cell (9 atoms, 121 k-points, cell with vacuum, 3 steps): 22 s on 4 vCPUs (AMD EPYC).", "r²SCAN single point, 5 runs: from 10 s (1 atom, 10,108 k-points) to 30 s (7 atoms, 361 k-points, cell with vacuum) on 4 vCPUs (AMD EPYC), summing to 95 s.", "r²SCAN single point, 3 runs: from 24 s (12 atoms, 228 k-points, cell with vacuum) to 59 s (24 atoms, 114 k-points, cell with vacuum) on 16 vCPUs (AMD EPYC), summing to 1.9 min.", "Together these used 2.1 vCPU-hours.", "These runs were for 4 cuts of its faces together."]}}